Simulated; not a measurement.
{"formula": "Zn4AsPI2", "space_group": "I-4", "property": "effective masses", "method": {"name": "r²SCAN+rVV10 without spin–orbit coupling or phonons, as the bare bands' conductivity masses, averaged over each edge's carriers at 300 K", "program": "The DFT code and BoltzTraP2 26.3.1", "known_error": "In our tests against HSE06 with spin–orbit coupling, r²SCAN's mean masses were 8% off for the electrons of 12 semiconductors and 13% off for the holes of nine, which were mostly too light."}, "notes": ["A carrier's mass is the harmonic mean over directions.", "The distance to the next band is the least at one k-point, among the states within 0.1 eV of the edge.", "Spin–orbit coupling on its heavy atoms can change the masses markedly.", "Spin–orbit coupling splits a degenerate valence top, and can make the holes' density-of-states mass lighter.", "The remaining notes are on the crystal's structure and ground state.", "The gap in r²SCAN+rVV10 is typically 20 to 30% too narrow, by our tests.", "With spin–orbit coupling a gap in r²SCAN+rVV10 is usually too narrow, so it needn't be nearer the real one than the gap without."], "values": {"electron_mass_mₑ": 0.16, "electron_masses_by_direction_mₑ": {"in the ab plane": 0.16, "along c": 0.18}, "electron_density_of_states_mass_mₑ": 0.16, "effective_density_of_conduction_states_at_300_K_per_cm3": 1.6e+18, "conduction_bottom_at": "Γ", "distance_to_the_next_conduction_band_eV": 0.39, "hole_mass_mₑ": 0.59, "hole_masses_by_direction_mₑ": {"in the ab plane": 0.53, "along c": 0.76}, "hole_density_of_states_mass_mₑ": 1.7, "effective_density_of_valence_states_at_300_K_per_cm3": 5.7e+19, "valence_top_at": "Γ", "distance_to_the_next_valence_band_eV": 0.0}, "structure": {"cell": {"a": 5.949, "c": 11.752}, "sites": [["Zn", "8g", 0.1697, 0.2564, 0.1272], ["As", "2a", 0, 0, 0], ["P", "2c", 0, 0.5, 0.25], ["I", "2b", 0, 0, 0.5], ["I", "2d", 0, 0.5, 0.75]], "relaxed_in": "r²SCAN+rVV10", "starting_structure": "a calculated one from the Open Quantum Materials Database"}, "ground_state": {"method": "r²SCAN+rVV10", "program": "dft", "energy_above_hull_meV_per_atom": 2, "magnetic_order": "none"}, "notes_on_the_results": {"notes": ["Two bands meet at the valence top, to within 5 meV."]}, "run_times": {"this_property": ["r²SCAN+rVV10 single point with band energies (8 atoms, 4×4×4 k-mesh, bands at 39 k-points): 20 s on 4 vCPUs (Intel Xeon).", "r²SCAN+rVV10 single point with band energies, 5 runs (8 atoms, 4×4×4 k-mesh): from 8 s (bands at 263 k-points) to 16 s (bands at 208 k-points) on 16 vCPUs, summing to 59 s.", "BoltzTraP2, band interpolation and Boltzmann transport (8 atoms, 5 bands, 739 irreducible k-points): 21 s on 4 vCPUs (AMD EPYC).", "Together these used 18 vCPU-minutes."]}}